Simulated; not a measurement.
{"formula": "Sn5S6", "space_group": "C2/m", "property": "relaxed structure and formation energy", "method": {"name": "r²SCAN+rVV10", "program": "our DFT code", "known_error": "On compounds with a large volume per atom in our tests, it missed measured formation enthalpies by 0.06 eV per atom and volumes by 1.7% on average. Its competing phases and elements may have used any of our builds. Put on one zero, their energies agreed within 0.13 meV per atom in nine of ten, but about one magnetic run in fifty ended in another state."}, "notes": ["DFT took every step of the relaxation. No distortion of lower symmetry was looked for, except any that an order of spins or orbitals brings, so the crystal may be unstable against one.", "The values with spin–orbit coupling rest on a further run, with no atom moved. All the others leave it out. In our tests on six compounds, our DFT code and VASP differed by 0.01 eV per atom on average in the coupling's effect on the formation energy.", "The hull is built from a list of measured and predicted phases of these elements, in the same method. Most of those were relaxed by a learned potential and then loosely by DFT, which in a few left the potential's cell as it was.", "The states at the Fermi level are averaged over about 0.1 eV.", "A label such as Sn1 counts that element's sites, in the structure's order.", "The formation energy is relative to grey Sn and orthorhombic S₈.", "Our list of phases has no other structure of this formula, so none was compared."], "caution": "Some of these results are doubtful; see the notes after them.", "values": {"formation_energy_eV_per_atom": -0.431, "energy_above_hull_meV_per_atom": 91, "cohesive_energy_eV_per_atom": 3.68, "band_gap_eV": 0.0, "states_at_fermi_level_per_eV_per_atom": 0.31, "unenhanced_sommerfeld_coefficient_mJ_per_K2_per_mol_of_atoms": 0.74, "density_g_per_cm3": 4.88, "volume_Å3_per_atom": 24.3, "magnetic_order": "none", "formation_energy_with_spin_orbit_eV_per_atom": -0.421, "band_gap_with_spin_orbit_eV": 0.0, "states_at_fermi_level_with_spin_orbit_per_eV_per_atom": 0.31, "dimensions_of_bonding": 3, "is_polar": false, "nearest_neighbours_Å": {"Sn–S": 2.7}, "neighbours": {"Sn1": "6 S (2 at 2.79 and 4 at 2.80 Å) [SnS₆ octahedron]", "Sn2": "6 S (2 at 2.73, 2 at 2.82 and 2 at 2.91 Å) [SnS₆ octahedron, angles 87 to 96°]", "Sn3": "6 S (2 at 2.70, 2 at 2.79 and 2 at 2.87 Å) [SnS₆ octahedron, angles 88 to 95°]", "S1": "5 Sn (2 at 2.70, 1 at 2.79 and 2 at 2.91 Å)", "S2": "5 Sn at 2.73 to 2.87 Å"}, "shortest_distances_of_other_pairs_Å": {"Sn–Sn": 3.88}, "lowest_mixture_of_other_formulas": [{"formula": "SnS", "space_group": "Pnma", "share_of_atoms": 0.545, "formation_energy_eV_per_atom": -0.522, "structure_is_from": "the Materials Project"}, {"formula": "Sn2S3", "space_group": "Pnma", "share_of_atoms": 0.455, "formation_energy_eV_per_atom": -0.523, "structure_is_from": "the Materials Project"}], "energy_above_that_mixture_meV_per_atom": 91, "lower_form_from_a_second_start": {"space_group": "C2/m", "cell": {"a": 7.459, "b": 11.116, "c": 7.06, "beta": 103.25}, "sites": [["Sn", "2a", 0, 0, 0], ["Sn", "4g", 0, 0.3411, 0], ["Sn", "4h", 0, 0.1711, 0.5], ["S", "4i", 0.1879, 0, 0.721], ["S", "8j", 0.2007, 0.1633, 0.2]]}}, "structure": {"cell": {"a": 6.912, "b": 11.819, "c": 6.898, "beta": 108.46}, "sites": [["Sn", "2a", 0, 0, 0], ["Sn", "4g", 0, 0.3348, 0], ["Sn", "4h", 0, 0.164, 0.5], ["S", "4i", 0.2309, 0, 0.7343], ["S", "8j", 0.2372, 0.1715, 0.2404]], "relaxed_in": "r²SCAN+rVV10", "before_relaxation": {"source": "a calculated one from the Alexandria database", "space_group": "C2/m", "cell": {"a": 6.996, "b": 12.009, "c": 6.983, "beta": 108.39}, "sites": [["Sn", "2a", 0, 0, 0], ["Sn", "4g", 0, 0.334, 0], ["Sn", "4h", 0, 0.1629, 0.5], ["S", "4i", 0.2292, 0, 0.7352], ["S", "8j", 0.2346, 0.1731, 0.2378]]}}, "notes_on_the_results": {"notes": ["Through their 6 S, Sn1 and Sn2 each share edges with 10 Sn, and corners with 4 Sn (Sn–S–Sn 175 to 176°). Through its 6 S, Sn3 shares edges with 9 Sn, and corners with 6 Sn (Sn–S–Sn 175 to 176°).", "Started from a learned potential's guess instead, DFT relaxes the crystal into another form, with space group C2/m and 25.90 Å³ per atom, which is 16 meV per atom lower, and which the energy above the hull doesn't count.", "Neighbours in that form: Sn1 has 6 S (4 at 2.56 and 2 at 2.67 Å) [SnS₆ octahedron, angles 86 to 94°]. Sn2 has 6 S (2 at 2.68, 2 at 2.90 and 2 at 3.21 Å). Sn3 has 6 S (2 at 2.65, 2 at 2.86 and 2 at 3.27 Å). S1 has 5 Sn (2 at 2.65, 1 at 2.67 and 2 at 3.21 Å). S2 has 5 Sn (4 at 2.56 to 2.90 and 1 at 3.27 Å). The shortest Sn–Sn distance is 3.53 Å.", "The other values and the later notes are of the crystal, and not of that form.", "The relaxed crystal is itself among the listed phases, one from Alexandria.", "No moments survive from a start with parallel spins."]}, "run_times": {"relaxation_and_ground_state": ["The learned potential PET-MAD, first guess at the structure, which DFT may not use (11 atoms): 12 s on 4 vCPUs (Intel Xeon).", "Our DFT code, r²SCAN+rVV10 single point, 7 runs (11 atoms): from 5 s (45 k-points, light settings) to 25 s (360 k-points) on 4 vCPUs, summing to 81 s.", "Our DFT code, r²SCAN+rVV10 relaxation, 2 runs (11 atoms): 21 s (64 k-points, 10 steps) and 33 s (63 k-points, 6 steps) on 4 vCPUs.", "Our DFT code, r²SCAN+rVV10 relaxation, 2 runs (11 atoms): 6 s (144 k-points, 2 steps) and 7 s (160 k-points, 4 steps) on 16 vCPUs (AMD EPYC).", "Our DFT code, r²SCAN+rVV10 single point with band energies (11 atoms, 192 k-points, bands at 244 k-points): 28 s on 4 vCPUs (AMD EPYC 9R45).", "Our DFT code, r²SCAN+rVV10 single point with density of states (11 atoms, 84 k-points, 672-point k-mesh for the density of states): 11 s on 16 vCPUs (Intel Xeon).", "Our DFT code, r²SCAN+rVV10+SOC single point with density of states (11 atoms, 84 k-points, 672-point k-mesh for the density of states): 32 s on 16 vCPUs (AMD EPYC).", "Together these used 27 vCPU-minutes."]}}